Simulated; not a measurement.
{"formula": "LaIrSi", "space_group": "P2_13", "property": "dilute substitutional solute", "of": {"solute": "Mo"}, "method": {"name": "r²SCAN supercell, relaxed in a fixed cell and corrected for its strain", "program": "dft", "known_error": "In pure non-magnetic metals, plain r²SCAN missed 22 measured heats of solution by 0.13 eV on average and up to 0.5, 32 changes of volume by 0.6 Å³ and up to 3.8, with transition metals' the worst, and 18 bindings with a vacancy by 0.07 eV and up to 0.2, and all three heats at saturation were 0.3 to 0.7 eV too high; no compound was checked."}, "notes": ["One atom of Mo took the place of one of Si or Ir or La in a supercell of 48 atoms that repeats every 11.1 Å, and the atoms were relaxed in the fixed cell. Each of three unlike sites was calculated.", "The values leave out spin–orbit coupling."], "caution": "Some of these results are doubtful; see the notes after them.", "structure": {"cell": {"a": 6.413}, "sites": [["La", "4a", 0.1114, 0.1114, 0.1114], ["Ir", "4a", 0.8245, 0.8245, 0.8245], ["Si", "4a", 0.4068, 0.4068, 0.4068]], "relaxed_in": "r²SCAN", "starting_structure": "a measured one from the Crystallography Open Database"}, "values": {"replaces": "Si", "heat_of_solution_from_its_element_eV": 1.77, "chemical_potential_of_the_replaced_atom_for_that_heat_from_its_element_eV": -1.7, "heat_of_solution_at_saturation_eV": 1.77, "change_of_volume_Å3_per_solute_atom": 8.0}, "ground_state": {"method": "r²SCAN", "program": "dft", "energy_above_hull_meV_per_atom": 0, "magnetic_order": "none"}, "notes_on_the_results": {"notes": ["Its heat of solution on Si is 1.77 eV, counted from bcc Mo (space group Im-3m). That is for the growth of the host that favours the solute most, with a chemical potential, counted from the element at 0 K, of −1.70 eV for Si, in equilibrium with solid LaIr from Alexandria. The heat would be 1.85 eV on Ir and 3.72 eV on La, in the growth that favours each. So those differences needn't be site preferences. The Mo prefers the site of Si to that of Ir by 0.76 eV where the host is grown poorest in Si, the site of Ir to that of Si by 0.48 eV where it is poorest in Ir, and the site of Si to that of Ir by 0.38 eV where it is poorest in La. None of the compounds of Mo that were calculated would form first in that growth, so the heat at saturation is the same. The higher the heat at saturation, the less dissolves.", "With the Mo on Si, relaxing moves the nearest atoms: 3 Ir by 0.07 Å outwards. The Mo stays on the site, and as nearest neighbours has 3 Ir at 2.41 Å. By the cell's stress and the host's bulk modulus, each atom of Mo would swell the crystal by 8.0 Å³, or 36% of a mean atom's volume. For the fixed cell's strain, 0.02 eV has been taken off its energy there. The Mo has next to no moment.", "On Ir the Mo would change the volume by +2.0 Å³, has next to no moment, and has 3 Si at 2.40 Å. On La it would change the volume by −12.2 Å³, ends 0.69 Å off the site, has a moment of 2.24 μB, and has 4 Si at 2.63 to 3.12 Å.", "No site between the atoms was calculated. Each cell was relaxed again after the Mo had been pushed 0.3 Å off its place, so that no symmetry could hold it. That lowered the cell's energy by 0.35 eV for the lone Mo on La, and the results above are for that form. A lower form may still have been missed. Zero-point motion and the entropy of vibrations are left out.", "The remaining notes are on the crystal's structure and ground state.", "Learned potentials relaxed some other structures of this formula and put them higher, and DFT didn't calculate them, so one may still be lower."]}, "run_times": {"this_property": ["Choice of a supercell: 2 s on 16 vCPUs (AMD EPYC).", "r²SCAN single point, 10 runs: from 13 s (12 atoms, 864 k-points) to 2.3 min (48 atoms, 6×6×6 k-mesh) on 16 vCPUs (AMD EPYC), summing to 12 min.", "r²SCAN single point (48 atoms, 6×6×6 k-mesh, spin-polarised): 7.3 min on 32 vCPUs (AMD EPYC).", "r²SCAN relaxation in a fixed cell, 11 runs (48 atoms, 3×3×3 k-mesh): from 34 s (4 steps) to 7.2 min (spin-polarised, 10 steps) on 16 vCPUs (AMD EPYC), summing to 19 min.", "Together these used 12 vCPU-hours.", "Its runs, timed or not, include those on the perfect crystal, but not any shared ones behind its elements' energies and its competing phases."]}}